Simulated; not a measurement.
{"formula": "La3Ni2Rh2Si4", "space_group": "Immm", "property": "electric field gradients and quadrupole couplings", "method": {"name": "r²SCAN", "program": "our DFT code", "known_error": "In our tests on 74 crystals, 83 quadrupole couplings of various elements lay typically 10% from the measured ones, and within 25% four times in five, though small ones can be far off."}, "notes": ["The gradients are for atoms at rest. Vzz is the tensor's principal value of largest size. A coupling is the size of eQVzz/h, for the isotope's tabulated quadrupole moment Q (Stone, IAEA, INDC(NDS)-0833, 2021). A site's number counts its element's sites in the structure's order.", "The gradient at Ni is less sure than the known error says. In our repeats of gradients over 0.3 × 10²¹ V/m² that passed our other checks, our DFT code's and VASP's sizes differed by over a quarter at 17 of 48 sites of Ni and 12 of 44 of Ir, against 4% of all others."], "caution": "Some of these results are doubtful; see the notes after them.", "structure": {"cell": {"a": 4.132, "b": 4.199, "c": 24.169}, "sites": [["La", "2a", 0, 0, 0], ["La", "4j", 0.5, 0, 0.1494], ["Ni", "4i", 0, 0, 0.2488], ["Rh", "4j", 0.5, 0, 0.3979], ["Si", "4i", 0, 0, 0.4503], ["Si", "4j", 0.5, 0, 0.295]], "relaxed_in": "r²SCAN", "starting_structure": "a calculated one from the Open Quantum Materials Database"}, "values": {"sites": {"La1": {"Vzz_1e21_V_per_m2": -5.69, "asymmetry": 0.67, "Vzz_axis": "along b", "isotope": "139La", "quadrupole_coupling_size_MHz": 28.4, "highest_NQR_line_MHz": 5.79}, "La2": {"Vzz_1e21_V_per_m2": -7.73, "asymmetry": 0.22, "Vzz_axis": "along b", "isotope": "139La", "quadrupole_coupling_size_MHz": 38.5, "highest_NQR_line_MHz": 8.21}, "Ni": {"Vzz_1e21_V_per_m2": 0.94, "asymmetry": 0.07, "isotope": "61Ni", "quadrupole_coupling_size_MHz": 3.69, "highest_NQR_line_MHz": 1.85}, "Rh": {"Vzz_1e21_V_per_m2": 13.9, "asymmetry": 0.18}, "Si1": {"Vzz_1e21_V_per_m2": -1.46, "asymmetry": 0.36}, "Si2": {"Vzz_1e21_V_per_m2": -0.35, "asymmetry": 0.31}}}, "ground_state": {"method": "r²SCAN", "program": "our DFT code", "energy_above_hull_meV_per_atom": 49, "magnetic_order": "none"}, "notes_on_the_results": {"notes": ["At Ni, Rh, Si1 and Si2, a coarser mesh of k-points may change the gradient by up to a quarter, or by 0.04 × 10²¹ V/m² where it is small."]}, "run_times": {"this_property": ["Our DFT code, r²SCAN single point with electric field gradients (11 atoms, 960 k-points): 19 s on 16 vCPUs (AMD EPYC).", "Our DFT code, r²SCAN single point with electric field gradients (11 atoms, 384 k-points): 32 s on 4 vCPUs (AMD EPYC).", "Together these used 7.2 vCPU-minutes."]}}